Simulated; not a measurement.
{"formula": "NaBF4", "space_group": "Cmcm", "property": "relaxed structure and ground state", "method": {"name": "PBEsol", "program": "VASP 6.6.1", "in_general": "The crystal is relaxed with density functional theory in VASP, a plane-wave PAW code, using PBEsol, a GGA functional, with spin. DFT starts from a learned potential's guess (PET-MAD or PET-OMat) where that lies near the starting structure, and from the starting structure too where the guess goes far. A few collinear magnetic orders are tried wherever a moment survives, and the relaxation keeps the starting symmetry unless such an order lowers it. All this is at 0 K, for perfectly ordered crystals, without zero-point energy, spin–orbit coupling, a Hubbard U or long-range dispersion forces. VASP gives the energies, forces and stresses, and our own optimiser moves the atoms and the cell, with the stress corrected for the finite cutoff."}, "structure": {"cell": {"a": 6.876, "b": 6.179, "c": 6.886}, "sites": [["Na", "4c", 0, 0.1529, 0.25], ["B", "4c", 0, 0.657, 0.25], ["F", "8f", 0, 0.2088, 0.5847], ["F", "8g", 0.166, 0.5243, 0.25]], "relaxed_in": "PBEsol", "starting_structure": "a measured one from the Crystallography Open Database", "before_relaxation": {"space_group": "Cmcm", "cell": {"a": 6.837, "b": 6.262, "c": 6.792}, "sites": [["Na", "4c", 0, 0.1552, 0.25], ["B", "4c", 0, 0.6608, 0.25], ["F", "8f", 0, 0.208, 0.5846], ["F", "8g", 0.1644, 0.5312, 0.25]]}}, "values": {"volume_Å3_per_atom": 12.19, "density_g_per_cm3": 2.49, "formation_energy_eV_per_atom": -2.97, "band_gap_eV": 7.91, "least_direct_gap_eV": 8.17, "magnetic_order": "none"}, "measured": ["Measured at an unlisted temperature: a = 6.837 Å, b = 6.262 Å and c = 6.792 Å (Brunton, Acta Crystallographica B, 1968; COD 9007507). The relaxed volume is 0.6% larger. In the measured cell, the relaxed fractional coordinates put every atom within 0.05 Å of its measured place."], "notes_on_the_results": {"notes": ["Relaxed NaBF₄: space group Cmcm, 12 atoms in the primitive cell, 12.19 Å³ per atom, 2.49 g/cm³", "Neighbours: Na has 8 F at 2.33 to 2.56 Å. B has 4 F at 1.41 Å. F1 has 1 B at 1.41 Å and 2 Na at 2.33 and 2.51 Å. F2 has 1 B at 1.41 Å and 2 Na at 2.43 and 2.56 Å. The shortest Na–Na distance is 3.93 Å.", "Formation energy: −2.970 eV per atom, from bcc Na (space group Im-3m), α-rhombohedral B (space group R-3m) and F₂ molecules.", "Magnetism: no moments survive from a start with parallel spins.", "Band gap (PBEsol): 7.91 eV, indirect, from the zone-boundary point k = (1, 0, 0) to Γ. The least direct gap is 8.17 eV, at Γ. Here k is in the reciprocal axes of the conventional cell."]}, "run_times": {"this_calculation": ["VASP, PBEsol single point, 2 runs (12 atoms): 23 s (144 k-points) and 27 s (32 k-points, spin-polarised, light settings) on 16 vCPUs (AMD EPYC).", "The learned potential PET-OMat, finite-difference Hessian to precondition DFT's relaxation (12 atoms): 9 s on 4 vCPUs (AMD EPYC).", "VASP, PBEsol relaxation (12 atoms, 32 k-points, 3 steps): 37 s on 16 vCPUs (AMD EPYC).", "VASP, PBEsol single point with band energies (12 atoms, 72 k-points, bands at 99 k-points): 38 s on 16 vCPUs (AMD EPYC).", "Together these used 34 vCPU-minutes."]}}